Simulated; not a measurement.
{"formula": "Zn4Se3S", "space_group": "R3m", "property": "surface energy and band edges", "of": {"face": "(1 1 -2 3)", "terminations": ["Se, with Zn at 0.13 Å, Se at 0.50 Å, Zn at 0.63 Å and S at 0.98 Å beneath it as cut", "Zn, with Se at 0.13 Å, Zn at 0.50 Å and S at 0.61 Å beneath it as cut"]}, "method": {"name": "r²SCAN on a slab", "program": "dft"}, "notes": ["The cut breaks 7.8 Zn–Se (2.44 to 2.45 Å) and 2.2 Zn–S (2.39 Å) bonds per nm², for the two new faces together.", "The slab's two sides differ, so its energy and stress are their means, and any pair of numbers is in the order of the terminations.", "The slab is bare and stoichiometric. A learned potential (PET-OMat) chose its cut.", "The remaining notes are on the crystal's structure and ground state.", "The gap in r²SCAN is typically 20 to 30% too narrow, by our tests."], "caution": "Some of these results are doubtful; see the notes after them.", "values": {"mean_surface_energy_J_per_m2": null, "ionisation_energy_eV": null, "electron_affinity_eV": null}, "structure": {"cell": {"a": 3.957, "c": 38.791}, "sites": [["Zn", "3a", 0, 0, 0], ["Zn", "3a", 0, 0, 0.2482], ["Zn", "3a", 0, 0, 0.4966], ["Zn", "3a", 0, 0, 0.7448], ["Se", "3a", 0, 0, 0.3114], ["Se", "3a", 0, 0, 0.5598], ["Se", "3a", 0, 0, 0.8081], ["S", "3a", 0, 0, 0.0602]], "relaxed_in": "r²SCAN", "starting_structure": "a calculated one from the Alexandria database", "slab": {"atoms": 72, "thickness_A": 17.6, "surface_cell": {"a": 6.85, "b": 13.13, "gamma": 95.0}}}, "ground_state": {"method": "r²SCAN", "program": "dft", "energy_above_hull_meV_per_atom": 9, "magnetic_order": "none"}, "notes_on_the_results": {"notes": ["As cut, the slab has an electric field inside, from a polar cut or from charge that passes between its sides, and it wasn't relaxed. Another termination of this face needn't have one. Such a field tilts a slab's levels, and makes its energy depend on its thickness. So its figures are unreliable, and none is given as a value."], "on_the_method": {"known_error": "None applies, since it gives no value."}}, "run_times": {"this_property": ["The learned potential PET-OMat, first guess at the structure, which DFT may not use (8 atoms): 10 s on 4 vCPUs (AMD EPYC).", "The learned potential PET-OMat, screening and relaxations of candidate slabs, 4 runs (at most 128 atoms): from 51 s (1 face) to 3.1 min (13 faces) on 16 vCPUs, summing to 6.3 min.", "r²SCAN relaxation in a fixed cell, 4 runs (cell with vacuum): from 54 s (48 atoms, 6 k-points, 4 steps) to 79 s (72 atoms, 6 k-points, 5 steps) on 16 vCPUs, summing to 4.2 min.", "r²SCAN single point, 7 runs: from 8 s (8 atoms, 78 k-points) to 3.8 min (48 atoms, 6 k-points, cell with vacuum) on 4 vCPUs, summing to 8.5 min.", "r²SCAN single point, 14 runs: from 24 s (48 atoms, 4 k-points, cell with vacuum) to 6.2 min (72 atoms, 40 k-points, cell with vacuum) on 16 vCPUs (AMD EPYC), summing to 28 min.", "r²SCAN single point with band energies, 2 runs (72 atoms, 6 k-points, cell with vacuum): 2.5 min (bands at 15 k-points) and 2.9 min (bands at 17 k-points) on 16 vCPUs (AMD EPYC).", "r²SCAN single point with band energies, 2 runs (8 atoms, bands at 1 k-point): 7 s (49 k-points) and 9 s (64 k-points) on 4 vCPUs (AMD EPYC).", "HSE06 single point (8 atoms, 64 k-points): 41 s on 16 vCPUs (Intel Xeon).", "HSE06 single point, 2 runs (48 atoms, cell with vacuum): 6.9 min (2 k-points) and 37 min (4 k-points) on 16 vCPUs (AMD EPYC).", "Together these used 24 vCPU-hours.", "These runs were for 6 cuts of its faces together."]}}